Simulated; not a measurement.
{"formula": "AgWO4", "space_group": "P2/c", "property": "a calculation that gave no result", "of": {"calculation": "magnetocrystalline anisotropy", "settings": {"functional": "r2SCAN", "self-consistent": false}}, "method": {"name": "magnetocrystalline anisotropy, for the crystal as relaxed in r²SCAN", "program": "dft"}, "notes": ["The remaining notes are on the crystal's structure and ground state.", "r²SCAN can choose the wrong magnetic order, or give one to a crystal that really has none."], "caution": "The crystal's structure or ground state is in some doubt; see the notes after the results.", "structure": {"cell": {"a": 4.969, "b": 6.103, "c": 4.991, "beta": 93.4}, "sites": [["Ag", "2e", 0, 0.1812, 0.25], ["W", "2f", 0.5, 0.6685, 0.25], ["O", "4g", 0.2573, 0.1446, 0.5952], ["O", "4g", 0.2978, 0.4045, 0.0483]], "relaxed_in": "r²SCAN", "starting_structure": "a calculated one from the Open Quantum Materials Database"}, "ground_state": {"method": "r²SCAN", "program": "dft", "energy_above_hull_meV_per_atom": 44, "magnetic_order": "antiferromagnetic"}, "notes_on_the_results": {"notes": ["The anisotropy is not settled, since second variation couldn't be solved, and self-consistent runs alone aren't made for an order of so low a symmetry. The finest k-mesh has 60 points, with a smearing of 0.05 eV.", "The remaining notes are on the crystal's structure and ground state.", "Without a U, the gap in r²SCAN of a compound with moments on an open d shell can be several times too narrow."]}, "run_times": {"this_calculation": ["r²SCAN single point with force-theorem magnetic anisotropy, stopped by an error (24 atoms, 60 k-points, spin-polarised): 41 s on 16 vCPUs (AMD EPYC).", "r²SCAN single point (24 atoms, 60 k-points, spin-polarised): 27 s on 16 vCPUs (AMD EPYC).", "pymatgen, Ewald sums of magnetic dipoles: 1 s on 4 vCPUs (AMD EPYC).", "Together these used 18 vCPU-minutes."]}}